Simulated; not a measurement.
{"formula": "Cu3Ag", "space_group": "C2/m", "property": "optical response and colour of a metal", "method": {"name": "r²SCAN", "program": "dft", "known_error": "In our tests on 21 metals, its reflectance near 633 nm missed the measured one by 4 percentage points in the median, but by 19 to 28 in copper, TiN and AuAl₂, and in an earlier test by 38 in VN."}, "notes": ["The spectrum is that of independent particles, without local fields or spin–orbit coupling. The free electrons' damping isn't calculated, but taken as 0.1 eV. The transitions between bands are smeared by 0.1 eV, and their lifetimes, which would smooth peaks and dips, are left out.", "A reflectance is a flat surface's at normal incidence, and the colour is that of its mirror reflection in daylight. They and ε are means over polarisations. The film is free-standing and has that mean ε, and the sunlight is AM1.5G. The sphere is far smaller than the wavelength, and a value for a range is a mean over photon energy.", "r²SCAN puts the filled d bands of Cu and Ag too high, so any transitions from them begin too low, in a true metal by some tenths of an eV.", "The lowest plasmon is taken as the first energy at which ε₁ rises through zero with an ε₂ under 2, or under 5 if that zero is sharp."], "caution": "The crystal's structure or ground state is in some doubt; see the notes after the results.", "values": {"unscreened_plasma_energy_of_free_electrons_eV": 8.82, "least_unscreened_plasma_energy_over_polarisations_eV": 8.77, "polarisation_of_plasmon_and_onset": "none, as they are those of the mean ε", "lowest_plasmon_eV": null, "interband_onset_eV": null, "reflectance_percent": {"450 nm": 56, "550 nm": 67, "633 nm": 76, "650 nm": 79}, "permittivity_at_633_nm": {"ε1": -11, "ε2": 6.2}, "interband_ε2": {"0.5 eV": 12, "0.75 eV": 3.3, "1 eV": 1.3, "1.25 eV": 0.68, "1.5 eV": 0.43, "2 eV": 5.5, "3 eV": 6.3, "5 eV": 5.0}, "plasmonic_quality_−ε1/ε2_at_633_nm": 1.7, "colour_CIELAB": {"L*": 86, "a*": 2, "b*": 10, "C*": 10}, "sunlight_absorbed_by_an_opaque_piece_percent": 18, "daylight_through_a_10_nm_film_percent": 44, "width_of_hyperbolic_range_eV": 0.0, "absorption_of_a_small_sphere_in_water_um2_per_um3": {"400 to 700 nm": 31, "700 to 1350 nm": 0.84}, "mean_interband_ε2_from_800_to_2500_nm": 2.5}, "structure": {"cell": {"a": 8.676, "b": 2.678, "c": 4.563, "beta": 101.41}, "sites": [["Cu", "2a", 0, 0, 0], ["Cu", "4i", 0.2565, 0, 0.7666], ["Ag", "2d", 0, 0.5, 0.5]], "relaxed_in": "r²SCAN", "starting_structure": "a calculated one from the Open Quantum Materials Database"}, "ground_state": {"method": "r²SCAN", "program": "dft", "energy_above_hull_meV_per_atom": 106, "magnetic_order": "none"}, "notes_on_the_results": {"notes": ["The free electrons' plasma energy is 8.82 eV (8.9 at 10° from a, 8.8 nearly perpendicular to the ab plane and 8.8 along b). The mean ε₁ first rises through zero at 8.97 eV, but with an ε₂ of 2.0 that is too damped to count as a plasmon. With such a loss a zero counts only if its width is under a fifth of its energy, and this one's width is more than that energy. The mean ε has no plasmon up to 23 eV.", "Up to 8 eV, the mean ε₂ of the transitions between bands has a local peak of 6.9 at 4.4 eV. It is already over 1 at 0.3 eV, the lowest energy that is looked at, so no onset is given. But it falls under 1 higher up. Counting only energies below 5 eV, it stays there longest from 1.10 eV, and that stretch ends at 1.68 eV.", "The absorption of a small sphere of it in water has no strong, clear peak between 0.5 and 5 eV, but rises to 102 μm² per μm³ by 5 eV. The sphere's plasmon needs ε₁ near −3.5 and a small ε₂.", "The remaining notes are on the crystal's structure and ground state.", "Another structure of this formula, one from OQMD in space group P4/nmm, lies 48 meV per atom below the crystal."]}, "run_times": {"this_property": ["r²SCAN single point with independent-particle optics (4 atoms, 1,152 k-points, 576-point k-mesh for the optics, 58 bands, k·p interpolation between the k-points): 99 s on 4 vCPUs (Intel Xeon)."]}}